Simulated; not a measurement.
{"formula": "Ti2VSb", "space_group": "P4_2/mmc", "property": "plasma frequency and Fermi velocity", "method": {"name": "r²SCAN", "program": "The DFT code and BoltzTraP2 26.3.1", "known_error": "In our tests on 28 metals, its plasma frequencies missed the measured ones by 13% in the median and were mostly too high, most of all in the magnets Fe and FeSn, at 1.7 and 2.6 times the measured."}, "notes": ["BoltzTraP2 interpolated the bands from 195 irreducible k-points. The sums over the Fermi surface are at 300 K, without spin–orbit coupling. The plasma frequency is Drude's, unscreened. All electrons are taken to have one mean free path λ, which isn't calculated. Correlations that make electrons heavier are left out.", "These are the figures of the magnetic order that is given, and can change much with that order.", "The remaining notes are on the crystal's structure and ground state.", "r²SCAN can give a metal moments that are too large, or that the real one lacks, and can choose the wrong order."], "values": {"plasma_frequency_eV": 2.4, "rms_fermi_velocity_1e5_m_per_s": 1.87, "resistivity_times_mean_free_path_1e-16_ohm_m2": 17.3, "lowest_plasma_frequency_eV": 2.31, "highest_plasma_frequency_eV": 2.45, "resistivity_times_mean_free_path_along_best_axis_1e-16_ohm_m2": 17.0, "resistivity_times_mean_free_path_along_worst_axis_1e-16_ohm_m2": 17.9}, "structure": {"cell": {"a": 5.12, "c": 5.175}, "sites": [["Ti", "4j", 0.2518, 0, 0], ["V", "2f", 0.5, 0.5, 0.25], ["Sb", "2c", 0, 0.5, 0]], "relaxed_in": "r²SCAN", "starting_structure": "a calculated one from the Open Quantum Materials Database"}, "ground_state": {"method": "r²SCAN", "program": "dft", "energy_above_hull_meV_per_atom": 34, "magnetic_order": "antiferromagnetic"}, "notes_on_the_results": {"notes": ["The plasma frequency is 2.45 eV in the ab plane and 2.31 along c, with a root mean square of 2.40. On their own k-mesh, these sums have 1.07 states per eV and atom at the Fermi level.", "The resistivity times λ is 17.0 × 10⁻¹⁶ Ω m² in the ab plane and 17.9 along c, with a harmonic mean of 17.3."]}, "run_times": {"this_property": ["r²SCAN single point with band energies, 5 runs (16 atoms, 320 k-points, spin-polarised): from 28 s (bands at 90 k-points) to 72 s (bands at 320 k-points) on 16 vCPUs (AMD EPYC), summing to 4.0 min.", "BoltzTraP2, band interpolation and Boltzmann transport, 3 runs (16 atoms, 28 bands): from 4 s (42 irreducible k-points) to 4 s (195 irreducible k-points) on 4 vCPUs (AMD EPYC), summing to 12 s.", "Together these used 64 vCPU-minutes."]}}